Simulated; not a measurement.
{"formula": "Rb2TeBr6", "space_group": "Fm-3m", "property": "cell", "units": {"volume": "Å³ per atom", "a": "Å"}, "notes": ["A calculated cell leaves out zero-point and thermal expansion, unless its method names them.", "The starting structure is a calculated one from the Materials Project, with 9 atoms in the primitive cell.", "A method without structure_from relaxed the crystal itself. Its time sums all of its runs on this crystal, with any search of magnetic orders. A method with structure_from starts from that ground state, whose runs its time leaves out, and so does one with relaxed_again_from, which then relaxes the crystal by its own method. Runs on elements and free atoms, which many crystals share, are mostly left out too. Machines differ, so like runs' times can differ severalfold. K-points are counted before symmetry."], "calculated": {"the local density approximation": [{"method": "LDA", "program": "our DFT code", "values": {"volume": 31.51, "a": 10.429}, "vCPU_hours": 0.047, "longest_run": "Our DFT code, LDA single point (9 atoms, 3×3×3 k-mesh, spin-polarised): 7 s on 4 vCPUs (Intel Xeon)"}], "GGAs": [{"method": "AM05", "program": "VASP 6.6.1", "values": {"volume": 37.17, "a": 11.02}}, {"method": "BLYP", "program": "our DFT code", "values": {"volume": 41.85, "a": 11.464}, "vCPU_hours": 0.071, "longest_run": "Our DFT code, BLYP single point with band energies (9 atoms, 3×3×3 k-mesh, bands at 21 k-points): 17 s on 4 vCPUs (Intel Xeon)"}, {"method": "PBE", "program": "VASP 6.6.1", "values": {"volume": 37.96, "a": 11.097}}, {"method": "PBE", "program": "our DFT code", "values": {"volume": 38.04, "a": 11.105}, "vCPU_hours": 0.049, "longest_run": "Our DFT code, PBE relaxation (9 atoms, 3×3×3 k-mesh, 6 steps): 8 s on 4 vCPUs (Intel Xeon)"}, {"method": "PBEsol", "program": "our DFT code", "values": {"volume": 34.24, "a": 10.722}, "vCPU_hours": 0.052, "longest_run": "Our DFT code, PBEsol single point with band energies (9 atoms, 3×3×3 k-mesh, bands at 22 k-points): 9 s on 4 vCPUs (Intel Xeon)"}, {"method": "PBEsol", "program": "VASP 6.6.1", "values": {"volume": 34.1, "a": 10.708}}, {"method": "revPBE", "program": "our DFT code", "values": {"volume": 43.13, "a": 11.58}, "vCPU_hours": 0.082, "longest_run": "Our DFT code, revPBE relaxation (9 atoms, 5×5×5 k-mesh, 2 steps): 17 s on 4 vCPUs (Intel Xeon)"}, {"method": "RPBE", "program": "our DFT code", "values": {"volume": 43.74, "a": 11.634}, "vCPU_hours": 0.091, "longest_run": "Our DFT code, RPBE single point with band energies (9 atoms, 3×3×3 k-mesh, bands at 22 k-points): 19 s on 4 vCPUs (Intel Xeon)"}], "GGAs with dispersion forces": [{"method": "BEEF-vdW", "program": "VASP 6.6.1", "values": {"volume": 39.0, "a": 11.198}}, {"method": "optB86b-vdW", "program": "VASP 6.6.1", "values": {"volume": 34.27, "a": 10.725}}, {"method": "optB88-vdW", "program": "VASP 6.6.1", "values": {"volume": 34.58, "a": 10.758}}, {"method": "PBE+D3", "program": "our DFT code", "values": {"volume": 34.81, "a": 10.781}, "vCPU_hours": 0.047, "longest_run": "Our DFT code, PBE+D3 relaxation (9 atoms, 3×3×3 k-mesh, 5 steps): 8 s on 4 vCPUs (Intel Xeon)"}, {"method": "rev-vdW-DF2", "program": "VASP 6.6.1", "values": {"volume": 34.41, "a": 10.74}}, {"method": "revPBE+D3", "program": "our DFT code", "values": {"volume": 35.4, "a": 10.841}, "vCPU_hours": 0.054, "longest_run": "Our DFT code, revPBE+D3 relaxation (9 atoms, 3×3×3 k-mesh, 6 steps): 9 s on 4 vCPUs (Intel Xeon)"}, {"method": "rVV10", "program": "VASP 6.6.1", "values": {"volume": 34.64, "a": 10.764}}, {"method": "vdW-DF-cx", "program": "VASP 6.6.1", "values": {"volume": 34.41, "a": 10.74}}, {"method": "vdW-DF2", "program": "VASP 6.6.1", "values": {"volume": 37.68, "a": 11.07}}, {"method": "vdW-DF3-opt2", "program": "VASP 6.6.1", "values": {"volume": 33.79, "a": 10.674}}], "meta-GGAs": [{"method": "LAK", "program": "VASP 6.6.1", "values": {"volume": 35.31, "a": 10.833}}, {"method": "MS2", "program": "VASP 6.6.1", "values": {"volume": 35.7, "a": 10.872}}, {"method": "revTPSS", "program": "VASP 6.6.1", "values": {"volume": 36.81, "a": 10.984}}, {"method": "r²SCAN", "program": "our DFT code", "values": {"volume": 35.71, "a": 10.874}, "vCPU_hours": 0.047, "longest_run": "Our DFT code, r²SCAN relaxation (9 atoms, 3×3×3 k-mesh, 5 steps): 7 s on 4 vCPUs (AMD EPYC)"}, {"method": "r²SCAN", "program": "VASP 6.6.1", "values": {"volume": 35.65, "a": 10.867}}, {"method": "r²SCAN", "program": "ABINIT 10.8.3", "values": {"volume": 35.77, "a": 10.88}}, {"method": "r²SCAN+D3", "program": "our DFT code", "values": {"volume": 34.42, "a": 10.741}, "vCPU_hours": 0.064, "longest_run": "Our DFT code, r²SCAN+D3 single point with band energies (9 atoms, 3×3×3 k-mesh, bands at 13 k-points): 14 s on 4 vCPUs (Intel Xeon)"}, {"method": "r²SCAN+D4", "program": "our DFT code", "values": {"volume": 34.86, "a": 10.786}, "vCPU_hours": 0.051, "longest_run": "Our DFT code, r²SCAN+D4 relaxation (9 atoms, 3×3×3 k-mesh, 6 steps): 9 s on 4 vCPUs (Intel Xeon)"}, {"method": "r²SCAN+rVV10", "program": "our DFT code", "values": {"volume": 34.04, "a": 10.701}, "vCPU_hours": 0.049, "longest_run": "Our DFT code, r²SCAN+rVV10 relaxation (9 atoms, 3×3×3 k-mesh, 6 steps): 8 s on 4 vCPUs (AMD EPYC)"}], "hybrid functionals": [{"method": "B3LYP", "program": "our DFT code", "values": {"volume": 39.69, "a": 11.263}, "vCPU_hours": 0.23, "longest_run": "Our DFT code, B3LYP single point with band energies (9 atoms, 3×3×3 k-mesh, bands at 2 k-points): 21 s on 16 vCPUs (AMD EPYC)"}, {"method": "HSE06", "program": "our DFT code", "values": {"volume": 36.98, "a": 11}, "vCPU_hours": 0.22, "longest_run": "Our DFT code, HSE06 relaxation (9 atoms, 16 k-points, 5 steps): 15 s on 16 vCPUs (Intel Xeon)"}, {"method": "HSE06", "program": "VASP 6.6.1", "values": {"volume": 36.84, "a": 10.987}}, {"method": "HSE06+D3", "program": "our DFT code", "values": {"volume": 33.21, "a": 10.613}, "vCPU_hours": 0.26, "longest_run": "Our DFT code, HSE06 single point with band energies (9 atoms, 3×3×3 k-mesh, bands at 2 k-points): 33 s on 16 vCPUs (AMD EPYC)"}, {"method": "HSEsol", "program": "our DFT code", "values": {"volume": 34.17, "a": 10.714}, "vCPU_hours": 0.25, "longest_run": "Our DFT code, HSEsol relaxation (9 atoms, 16 k-points, 4 steps): 29 s on 16 vCPUs (AMD EPYC)"}, {"method": "PBE0", "program": "our DFT code", "values": {"volume": 36.9, "a": 10.993}, "vCPU_hours": 0.36, "longest_run": "Our DFT code, PBE0 relaxation (9 atoms, 16 k-points, 5 steps): 42 s on 16 vCPUs (AMD EPYC)"}, {"method": "r²SCAN0", "program": "our DFT code", "values": {"volume": 35.38, "a": 10.839}, "vCPU_hours": 0.21, "longest_run": "Our DFT code, r²SCAN0 single point with band energies (9 atoms, 3×3×3 k-mesh, bands at 2 k-points): 21 s on 16 vCPUs (Intel Xeon)"}, {"method": "r²SCANh", "program": "our DFT code", "values": {"volume": 35.56, "a": 10.858}, "vCPU_hours": 0.21, "longest_run": "Our DFT code, r²SCANh relaxation (9 atoms, 16 k-points, 4 steps): 16 s on 16 vCPUs (AMD EPYC)"}]}, "without_a_value": [{"methods": ["SCAN in VASP"], "why": "Our set-up doesn't run it."}, {"methods": ["r²SCAN-L in VASP"], "why": "Our set-up doesn't run it."}, {"methods": ["OFR2 in VASP"], "why": "Our set-up doesn't run it."}]}